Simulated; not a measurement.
{"formula": "BiCr2SbO8", "space_group": "Cmmm", "property": "band gap and magnetic moments under pressure", "method": {"name": "r²SCAN+U (U = 1 eV on Cr), from cells of slightly less and more volume with the shape and atoms relaxed, at 0 K", "program": "dft", "known_error": "In our tests of r²SCAN on nine mostly stiff crystals without moments, the gap's dE/d ln V was on average 1.0 eV from the measured one and its dE/dP 7 meV per GPa, though a soft crystal's error per GPa can be many times that, and those tests say nothing of a magnet's slopes."}, "notes": ["The slopes leave out spin–orbit coupling, which can change them.", "The remaining notes are on the crystal's structure and ground state.", "In our tests on oxides, the gap in r²SCAN with a U missed measured ones by 0.5 eV on average, and was about as often too wide as too narrow.", "r²SCAN+U can choose the wrong magnetic order, or give one to a crystal that really has none."], "structure": {"cell": {"a": 6.468, "b": 6.606, "c": 6.329}, "sites": [["Bi", "2a", 0, 0, 0], ["Cr", "4l", 0, 0.5, 0.2571], ["Sb", "2d", 0, 0, 0.5], ["O", "4g", 0.3175, 0, 0], ["O", "4h", 0.305, 0, 0.5], ["O", "8n", 0, 0.1995, 0.2634]], "relaxed_in": "r²SCAN+U (U = 1 eV on Cr)", "starting_structure": "a calculated one from the Alexandria database"}, "values": {"gap_slope_with_pressure_meV_per_GPa": 15.0, "gap_slope_with_log_volume_eV": -3.05, "least_direct_gap_slope_with_log_volume_eV": -2.96, "log_moment_slope_with_log_volume": 0.17, "hydrostatic_bulk_modulus_GPa": 204}, "ground_state": {"method": "r²SCAN+U", "program": "dft", "energy_above_hull_meV_per_atom": 77, "band_gap_eV": 0.75, "band_gap_with_spin_orbit_eV": 0.78, "magnetic_order": "antiferromagnetic"}, "notes_on_the_results": {"notes": ["With 2% less and more volume (steps of 0.02 in ln V), and the shape and atoms relaxed, in the same magnetic order, the pressure changes by +4.27 and −3.87 GPa, which is a bulk modulus of 204 GPa. Each 1% of volume changes a by 0.36%, b by 0.43% and c by 0.22%.", "The r²SCAN+U gap changes by +62 meV when squeezed and by −60 meV when stretched, so dE/d ln V is −3.05 eV and dE/dP is 15.0 meV per GPa.", "The least direct gap changes by +60 meV when squeezed and by −58 meV when stretched, so its dE/d ln V is −2.96 eV and its dE/dP is 14.5 meV per GPa.", "The integral of the spin density's size, which is 0.51 μB per atom, changes by −0.34% when squeezed and by +0.36% when stretched, so d ln m/d ln V is 0.17."]}, "run_times": {"this_property": ["r²SCAN+U relaxation in a fixed cell, 7 runs (24 atoms, 128 k-points, spin-polarised): from 20 s (1 step) to 46 s (4 steps) on 16 vCPUs (AMD EPYC), summing to 3.7 min.", "r²SCAN+U single point with band energies, 3 runs (24 atoms, 128 k-points, bands at 41 k-points, spin-polarised): 19 to 24 s each on 16 vCPUs (AMD EPYC), summing to 66 s.", "Together these used 77 vCPU-minutes."]}}